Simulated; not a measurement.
{"formula": "Mg4Ir", "space_group": "I4/m", "property": "Mössbauer parameters", "of": {"nucleus": "193Ir"}, "method": {"name": "r²SCAN", "program": "dft", "known_error": "These runs use's own PAW data, which differ from the ground state's."}, "notes": ["Spin–orbit coupling is left out, which can move the gradients at and beside Ir. In our tests it moved some heavy elements' by next to nothing, and Bi's in Bi₂Se₃ by over half."], "structure": {"cell": {"a": 6.464, "c": 4.259}, "sites": [["Mg", "8h", 0.2136, 0.3871, 0], ["Ir", "2a", 0, 0, 0]], "relaxed_in": "r²SCAN", "starting_structure": "a calculated one from the Alexandria database"}, "values": {"sites": {"Ir": {"isomer_shift_mm_per_s": 0.18, "quadrupole_splitting_mm_per_s": 0.7, "Vzz_1e21_V_per_m2": 4.54, "asymmetry": 0, "Vzz_axis": "along c"}}}, "ground_state": {"method": "r²SCAN", "program": "dft", "energy_above_hull_meV_per_atom": 83, "magnetic_order": "none"}, "notes_on_the_results": {"notes": ["The parameters are for atoms at rest. Velocities are for the γ ray of 73 keV. The splitting has the sign of eQVzz, for the ground level's tabulated quadrupole moment Q of +751 mb (Stone, IAEA, INDC(NDS)-0833, 2021).", "By Löwdin's projections in the DFT code, Ir's d orbitals hold 8.75 electrons, and dxy + dx²−y² − (dxz + dyz)/2 − dz² is −0.05, with z along the axis of Vzz. These counts move charge from anions to cations, so they compare only between sites with like neighbours, and to about 0.03 electron. A positive imbalance makes Vzz more positive, but uneven p orbitals, which aren't counted, often outweigh it.", "The isomer shift is against Ir metal, from the density at the nucleus by a straight line that is fitted to the measured shifts of 7 sites. So few sites make the known error itself unsure, and five of them are complex ions, which we calculated in salts of our own choice."]}, "run_times": {"this_property": ["r²SCAN single point with electric field gradients (5 atoms, 4,860 k-points): 50 s on 4 vCPUs (Intel Xeon).", "r²SCAN single point with electric field gradients on a coarser k-mesh as a check (5 atoms, 2,592 k-points): 27 s on 4 vCPUs (Intel Xeon).", "r²SCAN single point (5 atoms, 1,215 k-points): 15 s on 4 vCPUs (Intel Xeon).", "Together these used 6.1 vCPU-minutes."]}}